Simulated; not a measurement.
{"formula": "MgAl2O4", "space_group": "P3m1", "property": "electric field gradients and quadrupole couplings", "method": {"name": "r²SCAN", "program": "dft", "known_error": "In our tests on 74 crystals, 83 quadrupole couplings of various elements lay typically 10% from the measured ones, and within 25% four times in five, though small ones can be far off."}, "notes": ["The gradients are for atoms at rest. Vzz is the tensor's principal value of largest size. A coupling is the size of eQVzz/h, for the isotope's tabulated quadrupole moment Q (Stone, IAEA, INDC(NDS)-0833, 2021). A site's number counts its element's sites in the structure's order.", "The remaining notes are on the crystal's structure and ground state.", "The gap in r²SCAN is typically 20 to 30% too narrow, by our tests."], "structure": {"cell": {"a": 5.713, "c": 14.005}, "sites": [["Mg", "1a", 0, 0, 0], ["Mg", "1a", 0, 0, 0.2491], ["Mg", "1a", 0, 0, 0.6223], ["Mg", "1b", "1/3", "2/3", 0.3379], ["Mg", "1b", "1/3", "2/3", 0.58], ["Mg", "1c", "2/3", "1/3", 0.9178], ["Al", "1b", "1/3", "2/3", 0.9611], ["Al", "1c", "2/3", "1/3", 0.2931], ["Al", "1c", "2/3", "1/3", 0.6696], ["Al", "3d", 0.1689, 0.8311, 0.7933], ["Al", "3d", 0.5002, 0.4998, 0.1267], ["Al", "3d", 0.8361, 0.1639, 0.458], ["O", "1a", 0, 0, 0.3857], ["O", "1a", 0, 0, 0.8584], ["O", "1b", "1/3", "2/3", 0.1967], ["O", "1b", "1/3", "2/3", 0.7219], ["O", "1c", "2/3", "1/3", 0.0558], ["O", "1c", "2/3", "1/3", 0.5405], ["O", "3d", 0.1539, 0.8461, 0.5301], ["O", "3d", 0.1845, 0.8155, 0.0472], ["O", "3d", 0.481, 0.519, 0.8726], ["O", "3d", 0.5206, 0.4794, 0.3808], ["O", "3d", 0.815, 0.185, 0.2042], ["O", "3d", 0.8369, 0.1631, 0.7171]], "relaxed_in": "r²SCAN", "starting_structure": "a calculated one from the Materials Project"}, "values": {"sites": {"Mg1": {"Vzz_1e21_V_per_m2": 0.45, "asymmetry": 0.0, "isotope": "25Mg", "quadrupole_coupling_size_MHz": 2.16, "highest_NQR_line_MHz": 0.649}, "Mg2": {"Vzz_1e21_V_per_m2": -0.188, "asymmetry": 0.0, "isotope": "25Mg", "quadrupole_coupling_size_MHz": 0.906, "highest_NQR_line_MHz": 0.272}, "Mg3": {"Vzz_1e21_V_per_m2": -0.55, "asymmetry": 0.0, "isotope": "25Mg", "quadrupole_coupling_size_MHz": 2.66, "highest_NQR_line_MHz": 0.799}, "Mg4": {"Vzz_1e21_V_per_m2": 0.5, "asymmetry": 0.0, "isotope": "25Mg", "quadrupole_coupling_size_MHz": 2.4, "highest_NQR_line_MHz": 0.719}, "Mg5": {"Vzz_1e21_V_per_m2": 0.5, "asymmetry": 0.0, "isotope": "25Mg", "quadrupole_coupling_size_MHz": 2.38, "highest_NQR_line_MHz": 0.715}, "Mg6": {"Vzz_1e21_V_per_m2": -0.117, "asymmetry": 0.0, "isotope": "25Mg", "quadrupole_coupling_size_MHz": 0.561, "highest_NQR_line_MHz": 0.168}, "Al1": {"Vzz_1e21_V_per_m2": -0.87, "asymmetry": 0.0, "Vzz_axis": "along c", "isotope": "27Al", "quadrupole_coupling_size_MHz": 3.08, "highest_NQR_line_MHz": 0.923}, "Al2": {"Vzz_1e21_V_per_m2": -0.97, "asymmetry": 0.0, "Vzz_axis": "along c", "isotope": "27Al", "quadrupole_coupling_size_MHz": 3.45, "highest_NQR_line_MHz": 1.03}, "Al3": {"Vzz_1e21_V_per_m2": -0.76, "asymmetry": 0.0, "Vzz_axis": "along c (towards a neighbouring O)", "isotope": "27Al", "quadrupole_coupling_size_MHz": 2.69, "highest_NQR_line_MHz": 0.807}, "Al4": {"Vzz_1e21_V_per_m2": -0.85, "asymmetry": 0.16, "Vzz_axis": "at 24° to its shortest bond (to O)", "isotope": "27Al", "quadrupole_coupling_size_MHz": 3.01, "highest_NQR_line_MHz": 0.898}, "Al5": {"Vzz_1e21_V_per_m2": -0.88, "asymmetry": 0.11, "Vzz_axis": "at 49° to its shortest bond (to O)", "isotope": "27Al", "quadrupole_coupling_size_MHz": 3.1, "highest_NQR_line_MHz": 0.929}, "Al6": {"Vzz_1e21_V_per_m2": 1.92, "asymmetry": 0.25, "Vzz_axis": "towards a neighbouring O", "isotope": "27Al", "quadrupole_coupling_size_MHz": 6.82, "highest_NQR_line_MHz": 2.02}, "O1": {"Vzz_1e21_V_per_m2": -1.46, "asymmetry": 0.0, "isotope": "17O", "quadrupole_coupling_size_MHz": 0.901, "highest_NQR_line_MHz": 0.27}, "O2": {"Vzz_1e21_V_per_m2": -1.13, "asymmetry": 0.0, "isotope": "17O", "quadrupole_coupling_size_MHz": 0.699, "highest_NQR_line_MHz": 0.21}, "O3": {"Vzz_1e21_V_per_m2": -1.33, "asymmetry": 0.0, "isotope": "17O", "quadrupole_coupling_size_MHz": 0.826, "highest_NQR_line_MHz": 0.248}, "O4": {"Vzz_1e21_V_per_m2": -1.37, "asymmetry": 0.0, "isotope": "17O", "quadrupole_coupling_size_MHz": 0.846, "highest_NQR_line_MHz": 0.254}, "O5": {"Vzz_1e21_V_per_m2": -1.56, "asymmetry": 0.0, "isotope": "17O", "quadrupole_coupling_size_MHz": 0.966, "highest_NQR_line_MHz": 0.29}, "O6": {"Vzz_1e21_V_per_m2": 3.44, "asymmetry": 0.0, "isotope": "17O", "quadrupole_coupling_size_MHz": 2.13, "highest_NQR_line_MHz": 0.64}, "O7": {"Vzz_1e21_V_per_m2": -2.86, "asymmetry": 0.6, "isotope": "17O", "quadrupole_coupling_size_MHz": 1.77, "highest_NQR_line_MHz": 0.501}, "O8": {"Vzz_1e21_V_per_m2": -1.34, "asymmetry": 0.05, "isotope": "17O", "quadrupole_coupling_size_MHz": 0.831, "highest_NQR_line_MHz": 0.249}, "O9": {"Vzz_1e21_V_per_m2": -1.53, "asymmetry": 0.26, "isotope": "17O", "quadrupole_coupling_size_MHz": 0.946, "highest_NQR_line_MHz": 0.28}, "O10": {"Vzz_1e21_V_per_m2": -1.61, "asymmetry": 0.33, "isotope": "17O", "quadrupole_coupling_size_MHz": 0.996, "highest_NQR_line_MHz": 0.293}, "O11": {"Vzz_1e21_V_per_m2": -1.74, "asymmetry": 0.08, "isotope": "17O", "quadrupole_coupling_size_MHz": 1.07, "highest_NQR_line_MHz": 0.322}, "O12": {"Vzz_1e21_V_per_m2": -3.77, "asymmetry": 0.74, "isotope": "17O", "quadrupole_coupling_size_MHz": 2.33, "highest_NQR_line_MHz": 0.644}}}, "ground_state": {"method": "r²SCAN", "program": "dft", "energy_above_hull_meV_per_atom": 9, "magnetic_order": "none"}, "notes_on_the_results": {"notes": ["By Löwdin's projections, Al2's p orbital along the axis of Vzz holds 0.42 electrons, and the two across it 0.44 each on average; Al5's p orbital along the axis of Vzz holds 0.42 electrons, and the two across it 0.44 each on average; Al6's p orbital along the axis of Vzz holds 0.42 electrons, and the two across it 0.44 each on average. These counts move charge from anions to cations, so they compare only between sites with like neighbours, and to about 0.03 electron. In our tests an imbalance of under 0.2 electron followed the gradient poorly.", "The remaining notes are on the crystal's structure and ground state.", "The crystal lies 9 meV per atom above another structure of this formula, a measured one (COD 9005807) in space group Fd-3m."]}, "run_times": {"this_property": ["r²SCAN single point with electric field gradients (42 atoms, 144 k-points): 16 s on 16 vCPUs (AMD EPYC).", "r²SCAN single point (42 atoms, 144 k-points): 25 s on 16 vCPUs (AMD EPYC).", "Together these used 11 vCPU-minutes."]}}